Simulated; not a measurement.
{"formula": "IrO2", "space_group": "P4_2/mnm", "property": "dilute substitutional solute", "of": {"solute": "Sn"}, "method": {"name": "r²SCAN supercell, relaxed in a fixed cell and corrected for its strain", "program": "dft", "known_error": "In pure non-magnetic metals, plain r²SCAN missed 22 measured heats of solution by 0.13 eV on average and up to 0.5, 32 changes of volume by 0.6 Å³ and up to 3.8, with transition metals' the worst, and 18 bindings with a vacancy by 0.07 eV and up to 0.2, and all three heats at saturation were 0.3 to 0.7 eV too high; no compound was checked."}, "notes": ["One atom of Sn took the place of one of Ir or O in a supercell of 72 atoms that repeats every 9.5 Å, and the atoms were relaxed in the fixed cell. Each of two unlike sites was calculated.", "No site between the atoms was calculated. Each relaxation kept its starting symmetry, so a lower form with less would have been missed. Zero-point motion and the entropy of vibrations are left out.", "The values leave out spin–orbit coupling."], "values": {"replaces": "Ir", "heat_of_solution_from_its_element_eV": -2.75, "chemical_potential_of_the_replaced_atom_for_that_heat_from_its_element_eV": -0.65, "heat_of_solution_at_saturation_eV": 0.65, "change_of_volume_Å3_per_solute_atom": 4.4}, "structure": {"cell": {"a": 4.487, "c": 3.162}, "sites": [["Ir", "2a", 0, 0, 0], ["O", "4f", 0.3087, 0.3087, 0]], "relaxed_in": "r²SCAN", "starting_structure": "a measured one from the Crystallography Open Database"}, "ground_state": {"method": "r²SCAN", "program": "dft", "energy_above_hull_meV_per_atom": 0, "magnetic_order": "none"}, "notes_on_the_results": {"notes": ["Its heat of solution on Ir is −2.75 eV, counted from grey Sn (space group Fd-3m), so dissolving it gives off heat. That is for the growth of the host that favours the solute most, with a chemical potential, counted from the element at 0 K, of −0.65 eV for Ir, in equilibrium with O₂ gas at 1000 K and 1 bar. It would be 4.82 eV on O, in the growth that favours each. At saturation the heat on Ir is 0.65 eV, with chemical potentials, counted from the elements at 0 K, of −2.76 eV for Sn and 0.00 eV for Ir, in equilibrium with solid SnO₂ from the Materials Project. The higher that is, the less dissolves. r²SCAN puts grey tin about 0.1 eV too low beside the metal, which raises a heat that is counted from it.", "Relaxing moves the nearest atoms: 6 O by 0.05 Å outwards on average. By the cell's stress and the host's bulk modulus, each atom of Sn would swell the crystal by 4.4 Å³, or 41% of a mean atom's volume. For the fixed cell's strain, 0.02 eV has been taken off its energy there. No moment was put on the solute."]}, "run_times": {"this_property": ["Choice of a supercell: 2 s on 16 vCPUs (AMD EPYC).", "r²SCAN single point, 7 runs: from 12 s (6 atoms, 2,160 k-points) to 5.8 min (72 atoms, 180 k-points) on 16 vCPUs (AMD EPYC), summing to 13 min.", "r²SCAN relaxation in a fixed cell, 4 runs (72 atoms, 3×3×3 k-mesh): from 41 s (4 steps) to 3.0 min (13 steps) on 16 vCPUs (AMD EPYC), summing to 6.2 min.", "Together these used 5.2 vCPU-hours.", "Its runs, timed or not, include those on the perfect crystal, but not any shared ones behind its elements' energies and its competing phases."]}}